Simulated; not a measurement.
{"formula": "WMoC2", "space_group": "Pmm2", "property": "plasma frequency and Fermi velocity", "method": {"name": "r²SCAN", "program": "The DFT code and BoltzTraP2 26.3.1", "known_error": "In our tests on 28 metals, its plasma frequencies missed the measured ones by 13% in the median and were mostly too high, most of all in the magnets Fe and FeSn, at 1.7 and 2.6 times the measured."}, "notes": ["BoltzTraP2 interpolated the bands from 725 irreducible k-points. The sums over the Fermi surface are at 300 K, without spin–orbit coupling. The plasma frequency is Drude's, unscreened. All electrons are taken to have one mean free path λ, which isn't calculated. Correlations that make electrons heavier are left out."], "structure": {"cell": {"a": 2.827, "b": 2.913, "c": 5.043}, "sites": [["W", "1a", 0, 0, 0], ["Mo", "1b", 0, 0.5, 0.4988], ["C", "1c", 0.5, 0, 0.3311], ["C", "1d", 0.5, 0.5, 0.8347]], "relaxed_in": "r²SCAN", "starting_structure": "a calculated one from the Materials Project"}, "values": {"plasma_frequency_eV": 3.69, "rms_fermi_velocity_1e5_m_per_s": 5.71, "resistivity_times_mean_free_path_1e-16_ohm_m2": 21.3, "lowest_plasma_frequency_eV": 3.45, "highest_plasma_frequency_eV": 3.82, "resistivity_times_mean_free_path_along_best_axis_1e-16_ohm_m2": 19.7, "resistivity_times_mean_free_path_along_worst_axis_1e-16_ohm_m2": 25.1}, "ground_state": {"method": "r²SCAN", "program": "dft", "energy_above_hull_meV_per_atom": 1, "magnetic_order": "none"}, "notes_on_the_results": {"notes": ["The plasma frequency is 3.82 eV along c, 3.77 along b and 3.45 along a, with a root mean square of 3.69. On their own k-mesh, these sums have 0.17 states per eV and atom at the Fermi level.", "The resistivity times λ is 19.7 × 10⁻¹⁶ Ω m² along b, 19.8 along c and 25.1 along a, with a harmonic mean of 21.3."]}, "run_times": {"this_property": ["r²SCAN single point with band energies, 3 runs (4 atoms, 1,056 k-points): from 10 s (bands at 304 k-points) to 16 s (bands at 320 k-points) on 4 vCPUs (AMD EPYC), summing to 42 s.", "BoltzTraP2, band interpolation and Boltzmann transport, 2 runs (4 atoms, 3 bands): 8 s (304 irreducible k-points) and 10 s (725 irreducible k-points) on 4 vCPUs (AMD EPYC).", "Together these used 4.0 vCPU-minutes."]}}